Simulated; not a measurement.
{"formula": "Sr3Mg4Ge4", "space_group": "Immm", "property": "relaxed structure and formation energy", "method": {"name": "r²SCAN", "program": "dft", "known_error": "On alloys and other crystals with few anions or none in our tests, it missed measured formation enthalpies by 0.05 eV per atom and volumes by 1.5% on average. Its competing phases and elements may have used one too. Put on one zero, their energies agreed within 0.13 meV per atom in nine of ten, but about one magnetic run in fifty ended in another state."}, "notes": ["A learned potential took the relaxation's first steps, and DFT finished it. No distortion of lower symmetry was looked for, except any that an order of spins or orbitals brings, so the crystal may be unstable against one.", "The hull is built from a list of measured and predicted phases of these elements, in the same method. Most of those were relaxed by a learned potential and then loosely by DFT, which in a few left the potential's cell as it was.", "The states at the Fermi level are averaged over about 0.1 eV.", "A label such as Sr1 counts that element's sites, in the structure's order.", "Our list of phases has no other structure of this formula, so none was compared."], "values": {"formation_energy_eV_per_atom": -0.574, "energy_above_hull_meV_per_atom": 14, "cohesive_energy_eV_per_atom": 3.1, "band_gap_eV": 0.0, "states_at_fermi_level_per_eV_per_atom": 0.1, "unenhanced_sommerfeld_coefficient_mJ_per_K2_per_mol_of_atoms": 0.23, "density_g_per_cm3": 4.05, "volume_Å3_per_atom": 24.24, "magnetic_order": "none", "dimensions_of_bonding": 3, "is_polar": false, "nearest_neighbours_Å": {"Ge–Ge": 2.66, "Mg–Ge": 2.79, "Sr–Ge": 3.23}, "neighbours": {"Sr1": "6 Ge (4 at 3.33 and 2 at 3.35 Å) and 8 Mg at 3.83 Å", "Sr2": "6 Ge (4 at 3.23 and 2 at 3.46 Å), 6 Mg (4 at 3.33 and 2 at 3.58 Å) and 1 Sr at 3.59 Å [2 more Ge at 4.02 Å]", "Mg": "4 Ge (1 at 2.79, 1 at 2.80 and 2 at 2.86 Å), 1 Mg at 2.98 Å and 5 Sr (2 at 3.33, 1 at 3.58 and 2 at 3.83 Å) [2 more Mg at 3.44 Å]", "Ge1": "1 Ge at 2.66 Å, 2 Mg at 2.79 Å and 6 Sr (4 at 3.23 and 2 at 3.33 Å)", "Ge2": "6 Mg (2 at 2.80 and 4 at 2.86 Å) and 3 Sr (1 at 3.35 and 2 at 3.46 Å) [2 more Sr at 4.02 Å]"}, "lowest_mixture_of_other_formulas": [{"formula": "SrMgGe", "space_group": "P4/nmm", "share_of_atoms": 0.545, "formation_energy_eV_per_atom": -0.64, "structure_is_by_analogy": true}, {"formula": "SrMg2Ge2", "space_group": "I4/mmm", "share_of_atoms": 0.455, "formation_energy_eV_per_atom": -0.526, "structure_is_by_analogy": true}], "energy_above_that_mixture_meV_per_atom": 14}, "structure": {"cell": {"a": 4.672, "b": 7.419, "c": 15.388}, "sites": [["Sr", "2a", 0, 0, 0], ["Sr", "4j", 0.5, 0, 0.3834], ["Mg", "8l", 0, 0.299, 0.3284], ["Ge", "4h", 0, 0.1792, 0.5], ["Ge", "4i", 0, 0, 0.2174]], "relaxed_in": "r²SCAN", "before_relaxation": {"source": "a calculated one from the Alexandria database", "space_group": "Immm", "cell": {"a": 4.697, "b": 7.462, "c": 15.483}, "sites": [["Sr", "2a", 0, 0, 0], ["Sr", "4j", 0.5, 0, 0.3823], ["Mg", "8l", 0, 0.2998, 0.3287], ["Ge", "4h", 0, 0.1798, 0.5], ["Ge", "4i", 0, 0, 0.2173]]}}, "notes_on_the_results": {"notes": ["The formation energy is relative to fcc Sr (ferromagnetic in r²SCAN, unlike the real metal; the moments lower it by about 8 meV per atom), hcp Mg and diamond Ge.", "The relaxed crystal is itself among the listed phases, one from Alexandria.", "No moments survive from a start with parallel spins.", "It has no gap, as the valence and conduction bands overlap, by at least 0.26 eV."]}, "run_times": {"relaxation_and_ground_state": ["The learned potential PET-MAD, first guess at the structure, which DFT may not use (11 atoms): 13 s on 4 vCPUs (Intel Xeon).", "r²SCAN single point, 3 runs (11 atoms): from 13 s (135 k-points, light settings) to 18 s (135 k-points, spin-polarised, light settings) on 4 vCPUs (AMD EPYC), summing to 47 s.", "r²SCAN single point (11 atoms, 432 k-points): 12 s on 16 vCPUs (AMD EPYC).", "r²SCAN relaxation (11 atoms, 135 k-points, 5 steps): 9 s on 16 vCPUs (AMD EPYC).", "r²SCAN single point with band energies, 2 runs (11 atoms, 200 k-points): 16 s (bands at 175 k-points) and 21 s (bands at 480 k-points) on 16 vCPUs (AMD EPYC).", "r²SCAN single point with band energies, 2 runs (11 atoms, 200 k-points): 20 s (bands at 10 k-points) and 27 s (bands at 14 k-points) on 4 vCPUs (AMD EPYC).", "Together these used 23 vCPU-minutes."]}}